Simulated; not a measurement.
{"formula": "Mg6MnN5", "space_group": "P6_3/mcm", "property": "band gap and magnetic moments under pressure", "method": {"name": "r²SCAN, from cells of slightly less and more volume with the shape and atoms relaxed, at 0 K", "program": "dft", "known_error": "In our tests of r²SCAN on nine mostly stiff crystals without moments, the gap's dE/d ln V was on average 1.0 eV from the measured one and its dE/dP 7 meV per GPa, though a soft crystal's error per GPa can be many times that, and those tests say nothing of a magnet's slopes."}, "notes": ["The remaining notes are on the crystal's structure and ground state.", "r²SCAN can choose the wrong magnetic order, or give one to a crystal that really has none."], "caution": "Some of these results are doubtful; see the notes after them.", "values": {"gap_slope_with_pressure_meV_per_GPa": -23.9, "gap_slope_with_log_volume_eV": 2.63, "least_direct_gap_slope_with_log_volume_eV": null, "log_moment_slope_with_log_volume": 0.29, "hydrostatic_bulk_modulus_GPa": 110}, "structure": {"cell": {"a": 5.569, "c": 10.917}, "sites": [["Mg", "12k", 0.407, 0, 0.1157], ["Mn", "2a", 0, 0, 0.25], ["N", "4d", "1/3", "2/3", 0], ["N", "6g", 0.6878, 0, 0.25]], "relaxed_in": "r²SCAN", "starting_structure": "a guess, made by putting other elements into another crystal's structure, and relaxing or resizing it with learned potentials"}, "ground_state": {"method": "r²SCAN", "program": "dft", "energy_above_hull_meV_per_atom": 100, "band_gap_eV": 1.67, "magnetic_order": "antiferromagnetic"}, "notes_on_the_results": {"notes": ["With 2% less and more volume (steps of 0.02 in ln V), and the shape and atoms relaxed, in the same magnetic order, the pressure changes by +2.29 and −2.11 GPa, which is a bulk modulus of 110 GPa. Each 1% of volume changes a by 0.33% and c by 0.34%.", "The r²SCAN gap changes by −54 meV when squeezed and by +51 meV when stretched, so dE/d ln V is 2.63 eV and dE/dP is −23.9 meV per GPa.", "The least direct gap changes by −46 meV when squeezed and by +33 meV when stretched. Those make no single slope. The squeezed side alone gives a dE/d ln V of 2.30 eV and the stretched side 1.63, and neither counts as a result.", "The integral of the spin density's size, which is 0.20 μB per atom, changes by −0.56% when squeezed and by +0.59% when stretched, so d ln m/d ln V is 0.29.", "In this method a strain lowers the structure's energy, so it is mechanically unstable, and these results are for it with its symmetry kept.", "The remaining notes are on the crystal's structure and ground state.", "Without a U, the gap in r²SCAN of a compound with moments on an open d shell can be several times too narrow."]}, "run_times": {"this_property": ["r²SCAN relaxation in a fixed cell, 5 runs (24 atoms, 196 k-points, spin-polarised): from 15 s (1 step) to 59 s (4 steps) on 16 vCPUs, summing to 2.4 min.", "r²SCAN single point with band energies, 3 runs (24 atoms, 196 k-points, bands at 35 k-points, spin-polarised): 23 to 40 s each on 16 vCPUs, summing to 1.7 min.", "Together these used 66 vCPU-minutes."]}}